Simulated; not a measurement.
{"material": "amorphous Si₈₇B₁₃ oxynitride with 31% N", "family": "silicate glasses and oxynitrides", "design": {"base": "Si", "second": "B", "second_percent": 13, "third": null, "third_percent": 0, "fourth": null, "fourth_percent": 0, "nitrogen": 31}, "nominal_atomic_percent": {"B": 4.86, "N": 19.41, "O": 43.21, "Si": 32.52}, "method": "One cell of this glass, which learned potentials quenched from the melt and DFT then relaxed. One cell's values scatter about the glass's. Springs kept the hot anions from pairing. So fast a quench leaves more disorder than a real glass has, and the composition may really crystallise or unmix. VASP then calculated the cells in r²SCAN+rVV10 at one k-point, without spin. A learned potential proposes how the ions follow a strain or a field, and directions in which it slides are pinned. That can leave one cell's modulus a fifth too high. The moduli are Voigt's averages, an upper bound. Neighbours are counted within 1.32 times the cation's usual distance to its three nearest anions, and their means are over the cations. The mean bond length averages each kind of bond's median. The formation energy is from the elements' crystals and molecules, with no correction. The electrons' responses are plain r²SCAN's. The spectrum is of independent electrons on a finer mesh, with the empty bands raised by HSE06's shift. Tauc's line is fitted where α is 30,000 to 200,000 per cm, and no gap is given where it ends well below the cells' lowest transitions. The index is at 633 nm, from ε∞ in a finite field, with that spectrum's dispersion.", "check_against_measurements": {"summary": "Against measurements on dense films and bulk glasses of oxides and oxynitrides, this method's mean error, and its root-mean-square error in a change, were: density 1% low and 5% (45 cases); Young's modulus 18% low and 21% (29 cases); index 1% high and 3% (34 cases); dielectric constant κ 3% low and 37% (76 cases); Tauc gap 13% low and 23% (31 cases, and 1 with no value). Over amorphous materials of all sorts, they were 1% high and 2% for 50 bond lengths, and 1% high and 13% for 53 coordination numbers. No formation energy or thermal conductivity was compared.", "properties": {"density": {"bar": "met", "least_change_taken_as_resolved": "12%"}, "Young's modulus": {"bar": "missed, with an error in a change of 21% (23% among films), against a bar of 11% and 64% for predicting no change", "least_change_taken_as_resolved": "26%"}, "refractive index": {"bar": "missed, with an error in a change of 4.1% among films, against a bar of 3.5% and 19% for predicting no change", "least_change_taken_as_resolved": "7%"}, "dielectric constant κ": {"bar": "missed, with an error in a change of 37% (45% among films), against a bar of 15% and 90% for predicting no change", "least_change_taken_as_resolved": "57%"}, "Tauc gap": {"bar": "missed, with an error in a change of 23%, against a bar of 9% and 39% for predicting no change", "least_change_taken_as_resolved": "26%"}, "mean bond length": {"bar": "missed, with an error in a change of 2.7% among films, against a bar of 2% and 22% for predicting no change", "least_change_taken_as_resolved": "4%"}, "mean coordination number": {"bar": "missed, with an error in a change of 13% (15% among films), against a bar of 10% and 69% for predicting no change", "least_change_taken_as_resolved": "17%"}}}, "caution": "Some of these results are doubtful; see the notes after them.", "atoms_in_the_cell": {"B": 5, "N": 19, "O": 43, "Si": 32}, "density_g_per_cm3": 2.455, "youngs_modulus_gpa": 110.497, "mean_coordination": 3.811, "mean_bond_length_angstrom": 1.634, "formation_energy_ev_per_atom": -2.247, "bulk_modulus_gpa": 77.514, "shear_modulus_gpa": 43.764, "failures": [], "structure_from_the_learned_potential": {"cubic_cell_side_angstrom": 10.904, "positions_angstrom": {"B": [[7.912, 10.403, 7.481], [2.48, 1.268, 4.232], [9.815, 10.613, 0.956], [8.306, 5.351, 0.822], [10.197, 0.674, 7.259]], "N": [[4.949, 10.382, 4.346], [7.466, 0.012, 6.207], [2.387, 0.172, 5.177], [9.442, 4.603, 0.323], [10.265, 0.112, 5.86], [5.998, 0.247, 1.819], [0.55, 1.515, 7.334], [7.76, 10.773, 3.843], [9.0, 0.575, 1.551], [10.49, 3.915, 8.523], [2.18, 3.102, 9.407], [7.931, 6.591, 0.218], [3.711, 5.212, 10.626], [3.603, 1.599, 3.327], [4.854, 4.156, 2.207], [7.338, 9.41, 8.22], [10.606, 9.789, 0.344], [9.053, 0.348, 8.067], [7.711, 4.411, 9.265]], "O": [[8.303, 6.654, 4.467], [0.652, 6.146, 7.674], [7.766, 4.179, 4.473], [9.487, 5.155, 6.289], [7.284, 0.248, 10.361], [7.272, 2.44, 2.621], [0.329, 2.832, 0.594], [7.451, 4.82, 1.777], [4.558, 10.81, 10.499], [0.934, 7.392, 0.64], [9.792, 3.526, 2.773], [5.328, 6.719, 1.182], [2.655, 3.175, 1.37], [6.564, 6.912, 8.984], [6.746, 8.576, 5.083], [4.009, 9.67, 6.793], [6.833, 5.519, 6.432], [0.973, 7.424, 3.385], [2.182, 0.933, 0.149], [6.245, 3.023, 0.142], [9.008, 2.012, 4.684], [0.812, 8.194, 6.136], [9.08, 2.153, 10.049], [2.652, 7.651, 7.93], [9.205, 6.407, 8.611], [0.443, 8.425, 8.996], [6.903, 1.991, 8.637], [4.765, 8.626, 8.996], [2.039, 6.045, 5.342], [3.508, 10.252, 1.887], [4.882, 7.205, 6.737], [2.989, 8.453, 4.697], [5.665, 6.408, 4.303], [0.632, 5.186, 1.986], [1.257, 1.947, 4.418], [4.921, 3.62, 8.781], [1.916, 3.766, 6.743], [7.114, 7.961, 2.497], [2.784, 3.979, 4.03], [6.411, 8.861, 0.021], [4.264, 4.782, 5.984], [2.962, 6.277, 2.11], [2.336, 9.301, 10.571]], "Si": [[10.566, 4.038, 1.458], [3.493, 3.229, 2.771], [4.067, 8.276, 7.605], [5.366, 5.964, 5.864], [1.074, 7.698, 7.699], [1.654, 7.541, 4.862], [7.609, 0.623, 2.363], [9.279, 3.715, 9.754], [6.023, 10.566, 0.215], [6.577, 10.167, 4.93], [4.166, 5.598, 1.252], [8.741, 0.475, 5.139], [10.156, 5.41, 7.744], [3.585, 4.053, 9.573], [1.835, 2.49, 0.156], [0.775, 8.747, 10.6], [6.7, 7.492, 1.009], [0.881, 0.915, 5.691], [4.552, 0.19, 2.832], [2.704, 4.599, 5.532], [3.107, 10.525, 0.315], [6.366, 3.607, 1.655], [6.937, 7.406, 4.016], [8.535, 3.086, 3.624], [6.364, 8.515, 9.075], [7.856, 6.109, 9.442], [3.565, 9.867, 5.26], [1.05, 3.047, 7.994], [8.133, 1.104, 9.274], [1.372, 6.629, 1.994], [8.132, 5.39, 5.466], [6.409, 3.311, 9.408]]}}, "structure_relaxed_by_dft": {"cubic_cell_side_angstrom": 10.885, "positions_angstrom": {"B": [[7.904, 10.347, 7.476], [2.468, 1.279, 4.209], [9.817, 10.629, 0.963], [8.294, 5.341, 0.816], [10.176, 0.656, 7.253]], "N": [[4.936, 10.372, 4.338], [7.453, 10.868, 6.209], [2.38, 0.181, 5.155], [9.426, 4.587, 0.33], [10.24, 0.106, 5.842], [5.987, 0.25, 1.814], [0.552, 1.505, 7.315], [7.735, 10.767, 3.837], [9.002, 0.609, 1.563], [10.482, 3.903, 8.51], [2.179, 3.095, 9.396], [7.927, 6.586, 0.212], [3.727, 5.219, 10.581], [3.596, 1.605, 3.311], [4.842, 4.162, 2.198], [7.339, 9.352, 8.212], [10.595, 9.822, 0.312], [9.049, 0.317, 8.066], [7.706, 4.391, 9.258]], "O": [[8.303, 6.653, 4.467], [0.659, 6.139, 7.659], [7.744, 4.182, 4.453], [9.491, 5.125, 6.263], [7.288, 0.231, 10.354], [7.253, 2.435, 2.619], [0.329, 2.817, 0.594], [7.434, 4.819, 1.774], [4.553, 10.791, 10.476], [0.897, 7.39, 0.639], [9.777, 3.502, 2.777], [5.31, 6.729, 1.183], [2.641, 3.192, 1.372], [6.525, 6.867, 8.975], [6.719, 8.558, 5.077], [4.022, 9.672, 6.785], [6.83, 5.504, 6.43], [0.956, 7.428, 3.373], [2.192, 0.934, 0.161], [6.236, 3.005, 0.146], [8.971, 2.013, 4.707], [0.781, 8.19, 6.115], [9.091, 2.138, 10.038], [2.633, 7.67, 7.897], [9.18, 6.386, 8.572], [0.421, 8.421, 8.976], [6.916, 1.964, 8.62], [4.746, 8.604, 8.999], [2.027, 6.041, 5.33], [3.501, 10.22, 1.884], [4.873, 7.196, 6.735], [2.981, 8.441, 4.7], [5.66, 6.387, 4.297], [0.622, 5.18, 1.994], [1.231, 1.955, 4.401], [4.927, 3.59, 8.76], [1.911, 3.762, 6.734], [7.108, 7.953, 2.492], [2.777, 3.976, 4.028], [6.398, 8.84, 0.017], [4.255, 4.778, 5.991], [2.946, 6.278, 2.092], [2.327, 9.278, 10.544]], "Si": [[10.547, 4.021, 1.461], [3.486, 3.238, 2.765], [4.06, 8.275, 7.595], [5.36, 5.953, 5.862], [1.054, 7.698, 7.678], [1.639, 7.534, 4.85], [7.599, 0.619, 2.352], [9.277, 3.703, 9.745], [6.016, 10.543, 0.216], [6.557, 10.147, 4.924], [4.154, 5.599, 1.235], [8.715, 0.468, 5.138], [10.148, 5.389, 7.724], [3.586, 4.058, 9.53], [1.839, 2.491, 0.158], [0.762, 8.741, 10.575], [6.694, 7.475, 1.004], [0.872, 0.912, 5.673], [4.542, 0.196, 2.824], [2.696, 4.597, 5.528], [3.102, 10.498, 0.313], [6.35, 3.61, 1.654], [6.929, 7.392, 4.008], [8.515, 3.076, 3.625], [6.346, 8.472, 9.057], [7.84, 6.091, 9.417], [3.558, 9.859, 5.253], [1.055, 3.031, 7.981], [8.146, 1.083, 9.273], [1.356, 6.624, 1.987], [8.128, 5.379, 5.457], [6.411, 3.285, 9.39]]}}, "notes_on_the_results": {"known_limit": "Over the 6 cells of amorphous Si₈₇B₁₃ oxynitride with 31% N, 6 of the 29 B atoms have only two neighbours. The learned potential's fast quench often leaves such atoms, so boron's coordination here, and the properties that depend on it, needn't be a real glass's."}, "run_times": ["melt and quench on the learned potential PET-MAD-S 1.6, 6 runs (96 to 102 atoms): 3,687 to 8,559 s each on 4 vCPUs (AMD EPYC, Intel Xeon).", "r²SCAN+rVV10 relaxation in VASP, 6 runs (96 to 102 atoms): 210 to 412 s each on 16 vCPUs (AMD EPYC, Intel Xeon).", "r²SCAN response to a field in VASP, 4 runs (99 to 102 atoms): 653 to 854 s each on 16 vCPUs (Intel Xeon).", "r²SCAN+rVV10 force constants in VASP, 4 runs (99 to 102 atoms): 347 to 502 s each on 16 vCPUs (AMD EPYC, Intel Xeon).", "r²SCAN+rVV10 elastic constants in VASP, 6 runs (96 to 102 atoms): 487 to 1,178 s each on 16 vCPUs (AMD EPYC, Intel Xeon).", "HSE06 levels in VASP, 4 runs (99 to 102 atoms): 84 to 120 s each on 16 vCPUs (Intel Xeon).", "r²SCAN optical spectrum in VASP, 4 runs (99 to 102 atoms): 360 to 635 s each on 16 vCPUs (AMD EPYC, Intel Xeon).", "r²SCAN response to a field in VASP (again, by damped steps, as the Born charges had missed their sum rule), 2 runs (99 atoms): 1,959 to 2,330 s each on 16 vCPUs (AMD EPYC)."]}